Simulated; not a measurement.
{"material": "Tl on 4H-SiC(0001)", "family": "contacts to silicon carbide", "design": {"semiconductor": "4H-SiC", "face": "(0001)", "contact": "Tl"}, "name": "Tl on 4H-SiC(0001)", "semiconductor": "4H-SiC", "semiconductor_face": "(0001)", "contact": "Tl", "contact_structure": "hcp", "contact_space_group": "P6_3/mmc", "spin": "none, so any magnetic order is left out", "terminating_element": null, "segregated_element": null, "method": "Periodic cells of alternating semiconductor and contact, each with two interfaces and its own orientation of the contact, which takes the strain. The learned potential PET-MAD chose each cell's endings and arrangement. Our DFT code then relaxed all but the semiconductor's middle in r²SCAN (PAW, 480 eV). A barrier joins r²SCAN's Fermi level to the bulk's HSE06 band edges through the electrostatic potential in that middle, with spin–orbit coupling in the valence edge. It is the named face's, and the interface energy is the mean of that face's and the opposite one's. The interface energy is against the bulk semiconductor and the strained contact, whose strain energy is the learned potential's, at the chemical potentials given, which are in the middle of any range that is left free, and against the pure element for any added atoms. That with no reservoir has each cell at the potentials that favour it least, of those that the two crystals allow. A relaxation has settled once its forces are under 0.12 eV/Å and the next step promises under 0.03 eV, or once they are under 0.35 eV/Å and two steps have gained under 0.03 eV.", "check_against_measurements": {"summary": "This method failed its comparison with measurements on such contacts. Against 8 published barriers of cleanly laid or reacted contacts on bare 6H-SiC, it was 0.39 eV off (root mean square), and 0.18 eV too high on average. Seven more, on oxygen-covered 3C-SiC, were 0.71 eV too low. Over all 15, the difference between two contacts was 0.51 eV off, which is worse than the 0.41 eV of predicting none, and had the right sign in only 12 of 23 pairs that differ by 0.2 eV or more. Most compounds, and interface energies, are unchecked. The calculated gaps are 0.11 to 0.14 eV under the measured ones in Hara's thesis (Kyoto University). So these values are this method's, and aren't known to be a real contact's.", "properties": {}}, "notes": ["with one cell, the barrier is that of the arrangement found, and another search could give a different one", "on this polar face the barrier is rough, as the potential's slope in the semiconductor's middle is followed in a straight line to the face", "every interface is clean and at 0 K; the search lets the outer 3 to 4 Å of each crystal mix, which for a reactive metal can take up most or all of the contact, as that may be only 11 Å thick", "the search is short and can miss the lowest arrangement, and the barriers have no image lowering or band bending", "the k-mesh is shifted to leave out the zone's centre, so states at a band's very edge aren't sampled; a negative barrier means that the Fermi level lies in the band, and its size is rough", "VASP supplied the band edges' small steps from the k-mesh to the true extrema, and the spin–orbit shift", "the search could add or remove outer atoms, so the element that meets the contact needn't be the one that usually ends this face"], "electron_barrier_eV": 1.07, "hole_barrier_eV": 2.06, "hse06_band_gap_eV": 3.14, "interface_energy_J_per_m2": 2.36, "interface_energy_with_no_reservoir_J_per_m2": 2.36, "values_are": "means over the cells", "cells_without_a_result": 0, "barrier_standard_error_eV": 0.27, "barrier_standard_error_is": "from the 0.27 eV by which such a contact's cells usually scatter", "chemical_potentials_against_the_elements_eV": {"Si": -0.36, "C": -0.36, "Tl": 0.0}, "cells": [{"contact_face": "(0001)", "contact_strains_percent": [0.5, 0.5], "area_angstrom2": 32.8, "formula": "C36Si36Tl18", "electron_barrier_eV": 1.07, "hole_barrier_eV": 2.06, "interface_energy_J_per_m2": 2.36, "rough_electron_barrier_at_the_opposite_face_eV": 2.4, "k_mesh": [6, 6, 1], "largest_force_eV_per_angstrom": 0.075, "relaxation_settled": true, "thickest_mixed_layer_angstrom": 0.0, "contact_atoms": 18, "contact_atoms_over_3.6_angstrom_from_the_semiconductors": 12, "structure_from_the_learned_potential": {"lattice_angstrom": [[6.152, 0.0, 0.0], [-3.076, 5.327, 0.0], [4.526, -2.493, 39.894]], "species": ["Tl", "Tl", "Tl", "Tl", "Tl", "Tl", "C", "C", "C", "C", "Si", "Si", "Si", "Si", "C", "C", "C", "C", "Si", "Si", "Si", "Si", "C", "C", "C", "C", "Si", "Si", "Si", "Si", "C", "C", "C", "C", "Si", "Si", "Si", "Si", "C", "C", "C", "C", "Si", "Si", "Si", "Si", "C", "C", "C", "C", "Si", "Si", "Si", "Si", "C", "C", "C", "C", "Si", "Si", "Si", "Si", "C", "C", "C", "C", "Si", "Si", "Si", "Si", "C", "C", "C", "C", "Si", "Si", "Si", "Si", "Tl", "Tl", "Tl", "Tl", "Tl", "Tl", "Tl", "Tl", "Tl", "Tl", "Tl", "Tl"], "cartesian_positions_angstrom": [[3.061, -0.042, -15.583], [3.096, 3.509, -15.609], [0.023, 1.717, -15.556], [-1.518, 2.675, -12.702], [1.577, 4.452, -12.596], [1.559, 0.907, -12.446], [1.536, 2.657, -10.352], [-1.54, 2.663, -10.347], [-0.003, -0.001, -10.35], [3.07, 0.001, -10.346], [-1.542, 4.435, -9.81], [-0.007, 1.776, -9.809], [3.078, 1.778, -9.807], [1.534, 4.436, -9.791], [-1.54, 4.437, -7.87], [-0.002, 1.774, -7.869], [3.076, 1.774, -7.868], [1.536, 4.437, -7.862], [1.537, 0.886, -7.259], [-0.003, 3.548, -7.256], [3.077, 3.549, -7.256], [4.613, 0.887, -7.254], [-0.0, 3.551, -5.346], [1.538, 0.887, -5.347], [3.076, 3.551, -5.347], [4.614, 0.887, -5.345], [1.538, 4.438, -4.735], [3.075, 1.775, -4.735], [-1.538, 4.438, -4.736], [-0.0, 1.775, -4.736], [1.538, 4.44, -2.836], [3.076, 1.776, -2.836], [-1.538, 4.44, -2.836], [0.0, 1.776, -2.836], [0.0, 0.0, -2.205], [-1.538, 2.664, -2.205], [3.076, 0.0, -2.205], [1.538, 2.664, -2.205], [0.0, 0.0, -0.312], [-1.538, 2.664, -0.312], [3.076, 0.0, -0.312], [1.538, 2.664, -0.312], [1.538, 4.44, 0.312], [3.076, 1.776, 0.312], [-1.538, 4.44, 0.312], [0.0, 1.776, 0.312], [1.538, 4.44, 2.199], [3.076, 1.776, 2.199], [-1.538, 4.44, 2.199], [0.0, 1.776, 2.199], [0.0, 3.552, 2.83], [1.538, 0.888, 2.83], [3.076, 3.552, 2.83], [4.614, 0.888, 2.83], [-0.001, 3.554, 4.73], [1.538, 0.89, 4.73], [3.076, 3.554, 4.73], [4.615, 0.892, 4.731], [1.538, 4.442, 5.346], [3.076, 1.778, 5.347], [-1.539, 4.441, 5.348], [0.002, 1.779, 5.349], [3.08, 1.776, 7.245], [-1.54, 4.438, 7.246], [1.539, 4.444, 7.245], [0.006, 1.78, 7.248], [-0.003, 5.328, 7.866], [1.546, 2.669, 7.869], [-3.076, 5.331, 7.87], [4.616, 2.662, 7.871], [-0.017, 5.323, 9.763], [1.556, 2.678, 9.771], [6.146, 0.011, 9.77], [4.618, 2.653, 9.772], [0.019, 1.788, 10.399], [-1.552, 4.431, 10.397], [1.531, 4.453, 10.414], [3.081, 1.768, 10.431], [3.918, 0.379, 12.984], [0.83, 2.128, 13.082], [3.888, 3.903, 13.07], [2.431, 2.94, 15.843], [-0.623, 4.728, 15.878], [-0.672, 1.144, 15.902], [1.399, 4.486, 18.73], [1.397, 0.909, 18.744], [-1.656, 2.711, 18.732], [2.445, 2.688, 21.442], [-0.623, 4.456, 21.497], [-0.644, 0.91, 21.486]]}, "structure_relaxed_in_r2scan": {"lattice_angstrom": [[6.152, 0.0, 0.0], [-3.076, 5.327, 0.0], [4.479, -2.472, 39.749]], "species": ["Tl", "Tl", "Tl", "Tl", "Tl", "Tl", "C", "C", "C", "C", "Si", "Si", "Si", "Si", "C", "C", "C", "C", "Si", "Si", "Si", "Si", "C", "C", "C", "C", "Si", "Si", "Si", "Si", "C", "C", "C", "C", "Si", "Si", "Si", "Si", "C", "C", "C", "C", "Si", "Si", "Si", "Si", "C", "C", "C", "C", "Si", "Si", "Si", "Si", "C", "C", "C", "C", "Si", "Si", "Si", "Si", "C", "C", "C", "C", "Si", "Si", "Si", "Si", "C", "C", "C", "C", "Si", "Si", "Si", "Si", "Tl", "Tl", "Tl", "Tl", "Tl", "Tl", "Tl", "Tl", "Tl", "Tl", "Tl", "Tl"], "cartesian_positions_angstrom": [[3.07, -0.016, -15.52], [3.103, 3.513, -15.56], [0.058, 1.732, -15.489], [-1.513, 2.67, -12.677], [1.58, 4.448, -12.561], [1.558, 0.907, -12.406], [1.534, 2.657, -10.361], [-1.542, 2.663, -10.347], [-0.005, -0.0, -10.362], [3.065, 0.003, -10.356], [-1.546, 4.435, -9.794], [-0.008, 1.775, -9.794], [3.076, 1.778, -9.791], [1.532, 4.438, -9.772], [-1.542, 4.437, -7.876], [-0.004, 1.774, -7.876], [3.075, 1.775, -7.875], [1.534, 4.438, -7.868], [1.535, 0.886, -7.258], [-0.006, 3.548, -7.252], [3.075, 3.549, -7.252], [4.611, 0.889, -7.251], [-0.002, 3.551, -5.349], [1.536, 0.887, -5.352], [3.074, 3.551, -5.349], [4.612, 0.887, -5.348], [1.536, 4.439, -4.731], [3.074, 1.775, -4.731], [-1.539, 4.439, -4.731], [-0.001, 1.775, -4.731], [1.538, 4.44, -2.836], [3.076, 1.776, -2.836], [-1.538, 4.44, -2.836], [0.0, 1.776, -2.836], [0.0, 0.0, -2.205], [-1.538, 2.664, -2.205], [3.076, 0.0, -2.205], [1.538, 2.664, -2.205], [0.0, 0.0, -0.312], [-1.538, 2.664, -0.312], [3.076, 0.0, -0.312], [1.538, 2.664, -0.312], [1.538, 4.44, 0.312], [3.076, 1.776, 0.312], [-1.538, 4.44, 0.312], [0.0, 1.776, 0.312], [1.538, 4.44, 2.199], [3.076, 1.776, 2.199], [-1.538, 4.44, 2.199], [0.0, 1.776, 2.199], [0.0, 3.552, 2.83], [1.538, 0.888, 2.83], [3.076, 3.552, 2.83], [4.614, 0.888, 2.83], [0.001, 3.554, 4.734], [1.54, 0.888, 4.734], [3.075, 3.552, 4.733], [4.617, 0.89, 4.735], [1.539, 4.442, 5.353], [3.078, 1.776, 5.352], [-1.539, 4.439, 5.351], [0.004, 1.778, 5.353], [3.08, 1.775, 7.254], [-1.541, 4.437, 7.252], [1.54, 4.444, 7.255], [0.009, 1.781, 7.255], [-0.005, 5.324, 7.875], [1.55, 2.67, 7.881], [-3.074, 5.333, 7.878], [4.619, 2.66, 7.879], [-0.015, 5.317, 9.784], [1.562, 2.676, 9.801], [6.151, 0.012, 9.794], [4.622, 2.651, 9.794], [0.022, 1.787, 10.41], [-1.553, 4.426, 10.406], [1.535, 4.457, 10.432], [3.088, 1.76, 10.442], [3.873, 0.404, 12.97], [0.771, 2.141, 13.061], [3.917, 3.954, 13.054], [2.45, 2.909, 15.728], [-0.578, 4.693, 15.807], [-0.645, 1.092, 15.823], [1.359, 4.456, 18.645], [1.343, 0.902, 18.652], [-1.71, 2.709, 18.582], [2.484, 2.704, 21.376], [-0.613, 4.449, 21.452], [-0.63, 0.958, 21.444]]}}], "run_times": ["structure search with the learned potential PET-MAD (90 atoms): 418 s on 16 vCPUs (AMD EPYC).", "r²SCAN relaxation in our DFT code (90 atoms): 89 s on 16 vCPUs (AMD EPYC).", "r²SCAN single point in our DFT code (90 atoms): 147 s on 16 vCPUs (AMD EPYC)."]}